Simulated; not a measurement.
{"formula": "SrAgGa", "space_group": "P-6m2", "property": "orbital make-up of the electronic states", "method": {"name": "r²SCAN, with Löwdin's projections of the states", "program": "our DFT code", "known_error": "In our tests on 61 crystals, our DFT code and VASP agreed within 0.05 eV on a centre and 1 point on a share nine times in ten, but another choice of orbitals often changes a share by 10 to 60% of itself, and typically moves a centre by 0.1 eV, or by 0.3 for an early metal's d and 0.7 for a metal's p."}, "notes": ["Our DFT code projects the states on free atoms' orbitals, made orthogonal by Löwdin's method, and our own script averages over energy, so counts and shares are approximate.", "A shell's centre is the mean energy of the middle 80% of its filled states, over all its element's atoms, and its marks are the means around their 10% and 90% points. Its count includes its share of the bonds, so a formally empty shell has one too.", "Energies are from the Fermi level, and states are counted down to −12 eV, or −17 for Ga 4s and Ga 4p. A shell may have gaps between its marks, so its centre is a mean and needn't be a level. Weight in a distant band can pull a mark far out, and the centre too.", "Densities of states are of both spins, and are converged to about 5%, except beside narrow peaks and in dips. Those at the Fermi level are averaged over about 0.1 eV, so beside a steep edge they take in its tail.", "The rest of the states lies in shells that aren't named, such as most elements' outer s, or in no orbital, as between the atoms. Most metals' empty p shells aren't projected on, so their neighbours' counts and shares take in part of that weight.", "The empty d shell of Sr is projected on for the shares, and not for the counts.", "The d shell of Sr is wide enough to take in part of the neighbours' states, so its weight at the Fermi level can be too high."], "structure": {"cell": {"a": 4.631, "c": 4.16}, "sites": [["Sr", "1a", 0, 0, 0], ["Ag", "1d", "1/3", "2/3", 0.5], ["Ga", "1f", "2/3", "1/3", 0.5]], "relaxed_in": "r²SCAN", "starting_structure": "a calculated one from the Alexandria database"}, "values": {"filled_shells": {"Ag 4d": {"electrons_per_atom": 9.8, "centre_eV": -5.02, "lower_mark_eV": -5.5, "upper_mark_eV": -4.5}, "Ga 4s": {"electrons_per_atom": 1.6, "centre_eV": -6.0, "lower_mark_eV": -7.3, "upper_mark_eV": -2.1}, "Ga 4p": {"electrons_per_atom": 2.8, "centre_eV": -1.49, "lower_mark_eV": -4.5, "upper_mark_eV": -0.2}}, "states_at_the_fermi_level_per_eV_per_atom": 0.57, "mean_states_per_eV_per_atom_in_ranges_from_the_fermi_level": {"−1.5 to 0 eV": 0.5, "−0.3 to 0 eV": 0.61, "0 to 0.3 eV": 0.53, "0 to 1.5 eV": 0.5}, "shares_at_the_fermi_level_percent": {"Ga 4p": 62, "Sr 4d": 24, "Ag 4d": 4, "Ga 4s": 2, "the rest": 8}, "states_at_the_fermi_level_per_eV_per_atom_of_its_element": {"Sr 4d": 0.42, "Ag 4d": 0.062, "Ga 4s": 0.037, "Ga 4p": 1.07}}, "ground_state": {"method": "r²SCAN", "program": "our DFT code", "energy_above_hull_meV_per_atom": 59, "magnetic_order": "none"}, "notes_on_the_results": {"notes": ["Within 1.5 eV of the Fermi level the density of states, per eV and atom and averaged over about 0.1 eV, is highest (0.67) at −0.40 eV. Within 1.5 eV of the Fermi level it is lowest (0.24) at −1.45 eV.", "The remaining notes are on the crystal's structure and ground state.", "Another structure of this formula, one from Alexandria in space group C2/m, lies 16 meV per atom below the crystal."]}, "run_times": {"this_property": ["Our DFT code, r²SCAN single point with density of states, 2 runs (3 atoms, 9×9×9 k-mesh, 16×16×16 k-mesh for the density of states): 27 to 28 s each on 4 vCPUs (AMD EPYC).", "Of these, the runs added for the analysis of the shells (methods run: r²SCAN) used 1.8 vCPU-minutes.", "Of these, the runs added for the analysis of the Fermi level (methods run: r²SCAN) used 1.9 vCPU-minutes.", "A calculation may also rest on runs that weren't added for it."]}}